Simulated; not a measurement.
{"formula": "CsErZnSe3", "space_group": "Cmcm", "property": "relaxed structure and ground state", "method": {"name": "RPBE", "program": "our DFT code", "in_general": "The crystal is relaxed with density functional theory in our DFT code, a plane-wave PAW code, using RPBE, a GGA functional, with spin. DFT starts from a learned potential's guess (PET-MAD or PET-OMat) where that lies near the starting structure, and from the starting structure too where the guess goes far. A few collinear magnetic orders are tried wherever a moment survives, and the relaxation keeps the starting symmetry unless such an order lowers it. All this is at 0 K, for perfectly ordered crystals, without zero-point energy, spin–orbit coupling, a Hubbard U or long-range dispersion forces.", "caveats": ["Holding 4f in the core can leave false steps in formation energy against La and Lu, which keep it in the valence. We haven't measured them in RPBE. A frozen 4f shell overstates the lanthanides' contraction. In our r²SCAN tests against measured cells, insulators' volumes were typically 2% too large with Pr or Nd and 1 to 2% too small with Dy to Tm, against 0.5% too large with Y, La or Lu.", "Our PAW files hold the 4f electrons of Er in the core, as those of a trivalent ion, so its 4f moments and levels are left out unless a method treats that shell by name."]}, "notes": ["Er is calculated as trivalent, with its 4f electrons held in the core, so their moment and levels are left out. Its PAW file is pslibrary's, regenerated by Quantum ESPRESSO 7.5's atomic code with an added f projector that was set by agreement with VASP.", "Holding 4f in the core can leave false steps in formation energy against La and Lu, which keep it in the valence. We haven't measured them in RPBE. A frozen 4f shell overstates the lanthanides' contraction. In our r²SCAN tests against measured cells, insulators' volumes were typically 2% too large with Pr or Nd and 1 to 2% too small with Dy to Tm, against 0.5% too large with Y, La or Lu."], "structure": {"cell": {"a": 4.225, "b": 16.796, "c": 11.109}, "sites": [["Cs", "4c", 0, 0.2547, 0.25], ["Er", "4a", 0, 0, 0], ["Zn", "4c", 0, 0.5357, 0.25], ["Se", "4c", 0, 0.9455, 0.25], ["Se", "8f", 0, 0.389, 0.559]], "relaxed_in": "RPBE", "starting_structure": "a measured one from the Crystallography Open Database", "before_relaxation": {"space_group": "Cmcm", "cell": {"a": 4.117, "b": 15.816, "c": 10.857}, "sites": [["Cs", "4c", 0, 0.2589, 0.25], ["Er", "4a", 0, 0, 0], ["Zn", "4c", 0, 0.5405, 0.25], ["Se", "4c", 0, 0.9456, 0.25], ["Se", "8f", 0, 0.3819, 0.5566]]}}, "values": {"volume_Å3_per_atom": 32.84, "density_g_per_cm3": 5.08, "formation_energy_eV_per_atom": -1.38, "band_gap_eV": 2.26, "least_direct_gap_eV": 2.26, "magnetic_order_without_4f_moments": "none"}, "measured": ["Measured at 153 K: a = 4.117 Å, b = 15.816 Å and c = 10.857 Å (Mitchell et al., Inorganic Chemistry, 2002; COD 4317674). The relaxed volume is 11.5% larger. In the measured cell, the relaxed fractional coordinates put every atom within 0.12 Å of its measured place."], "notes_on_the_results": {"notes": ["Relaxed CsErZnSe₃: space group Cmcm, 12 atoms in the primitive cell, 32.84 Å³ per atom, 5.08 g/cm³", "Neighbours: Cs has 8 Se (2 at 3.84, 4 at 3.85 and 2 at 4.11 Å). Er has 6 Se (4 at 2.89 and 2 at 2.92 Å) [ErSe₆ octahedron, angles 86 to 94°]. Zn has 4 Se (2 at 2.47 and 2 at 2.60 Å) [ZnSe₄ tetrahedron, angles 107 to 118°]. Se1 has 2 Zn at 2.60 Å (109° apart), 2 Er at 2.92 Å and 2 Cs at 3.84 Å. Se2 has 1 Zn at 2.47 Å, 2 Er at 2.89 Å and 3 Cs (2 at 3.85 and 1 at 4.11 Å). The shortest Er–Zn distance is 3.54 Å.", "Formation energy: −1.380 eV per atom, from bcc Cs (space group Im-3m), hcp Er (space group P6_3/mmc), hcp Zn (space group P6_3/mmc) and trigonal Se (space group P3_121).", "Magnetism: no moments survive from a start with parallel spins. Er's 4f moment is left out, since its 4f electrons are held in the core.", "Band gap (RPBE): 2.26 eV, direct, at Γ."]}, "run_times": {"this_calculation": ["The learned potential PET-OMat, first guess at the structure, which DFT may not use (12 atoms): 10 s on 4 vCPUs (AMD EPYC).", "Our DFT code, RPBE single point, 2 runs (12 atoms): 17 s (120 k-points) and 46 s (48 k-points, spin-polarised) on 4 vCPUs (Intel Xeon).", "Our DFT code, RPBE relaxation (12 atoms, 48 k-points, 8 steps): 2.0 min on 4 vCPUs (Intel Xeon).", "Our DFT code, RPBE single point with band energies, 2 runs (12 atoms, 24 k-points): 8 s (bands at 4 k-points) and 23 s (bands at 49 k-points) on 4 vCPUs (Intel Xeon).", "Together these used 15 vCPU-minutes."]}}